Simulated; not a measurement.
{"formula": "La3Au2Zn", "space_group": "P4/mmm", "property": "Bader charges", "method": {"name": "r²SCAN, with Bader's analysis of the density", "program": "our DFT code", "known_error": "In our tests on over 100 crystals, our DFT code's and VASP's mean charges of an element differed by 0.01 e in the median, and by about 0.3 e at most, in perchlorates, where our DFT code's match a calculation with all the electrons."}, "notes": ["Sites are numbered by element in the order of the structure's list, and are given only where an element's atoms differ by 0.05 e or more.", "A Bader charge is not an oxidation state: in a salt it's usually smaller, and in an alloy it also counts how the atoms share the space.", "Our own script averages the atoms' charges, and gives any maximum of the density on a bond between two like atoms of a non-metal or metalloid to those atoms.", "Electrons between the atoms, as in an electride, count as an atom's unless the density has a maximum there.", "The values leave out spin–orbit coupling."], "values": {"mean_charges_e": {"La": 1.38, "Au": -1.5, "Zn": -1.12}, "charges_of_unlike_sites_e": {"La1": 1.51, "La2": 1.31}, "mean_basin_volumes_Å3": {"La": 23.7, "Au": 31.2, "Zn": 26.6}}, "structure": {"cell": {"a": 3.775, "c": 11.223}, "sites": [["La", "1a", 0, 0, 0], ["La", "2g", 0, 0, 0.3357], ["Au", "2h", 0.5, 0.5, 0.1706], ["Zn", "1d", 0.5, 0.5, 0.5]], "relaxed_in": "r²SCAN", "starting_structure": "a calculated one from the Alexandria database"}, "ground_state": {"method": "r²SCAN", "program": "our DFT code", "energy_above_hull_meV_per_atom": 38, "magnetic_order": "none"}, "run_times": {"this_property": ["Our DFT code, r²SCAN single point with Bader charges (6 atoms, 588 k-points): 21 s on 4 vCPUs (AMD EPYC)."]}}